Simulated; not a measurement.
{"material": "amorphous SiO₂/largely crystalline HfO₂ with an oxide layer of 75% Al and 25% Nb", "family": "dipole layers between amorphous silica and largely crystalline hafnia", "design": {"dopant": "Nb", "codopant": "Al", "share": 75}, "added_cations_1e14_per_cm2": {"Al": 5.44, "Nb": 1.81}, "method": "Learned potentials made this structure. NEP89 quenched the two films, and PET-MAD relaxed them, and then, with every mass set to 25 u, melted the middle of the stack at 5000 K, held it at 3200 K for 4.5 ps, cooled it to 1400 K in 9 ps and then to 100 K, and relaxed it. r²SCAN at 500 eV (PAW, Γ point, dipole correction) then relaxed it for up to 12 steps, towards 0.12 eV/Å. Atoms tagged 0 stayed where the potentials put them, and those tagged 2 moved as one body. The undoped stacks' and crystalline oxides' values were calculated beforehand in the DFT code, with the same PAW files. A threshold shift is the vacuum step of a blank, which is the same stack with a layer of HfO₂, less this stack's.", "check_against_measurements": "This method missed its check: for six elements, differences between mean shifts were 0.32 V off, where 0.25 was allowed and predicting no change gives 0.44. That supports a large change's direction, and not its size. The other quantities are unchecked. Measured with Al alone, in other stacks: +40 mV for each 10¹⁴/cm² (Suarez-Segovia et al., IEEE Electron Device Letters), and +0.12 V for 0.56 nm of its oxide (Zheng et al., IEEE Transactions on Electron Devices, 2022). No measured shift was compared for Nb.", "limits": "There is no silicon channel, gate metal or fixed charge, and the layer was put at the interface by hand. The potentials have no explicit long-range electrostatics. PET-MAD's energies favour large dipoles more than r²SCAN's do, so it probably exaggerates differences between layers. The slab's free faces can set its gap. The melt's height is fixed by an assumed volume for each oxide, which the added thickness mostly repeats.", "note": "This is one small glass. Its step scatters from glass to glass by 0.6 to 1.2 V, depending on the layer, so only the mean of many is a prediction. A state's shares are as the DFT code divides it among the atoms, and another division would give other shares.", "zero_of_the_shifts": "The blank only adds HfO₂ to HfO₂, which should shift nothing, yet its vacuum step lies 0.26 ± 0.05 V from that of the stack with no layer, for an unknown cause. So the zero of these shifts is unsure by about that much, and those from the blank were mostly more negative than the measured ones.", "threshold_shift_of_all_cells_V": {"mean": 0.291, "standard_error": 0.074, "cells": 128, "mean_from_the_stack_with_no_layer": 0.556}, "r2SCAN": {"vacuum_step_hafnia_less_silica_eV": -2.141, "slab_gap_eV": 3.413, "highest_filled_state_shares": {"O": 0.94, "Si": 0.01, "Hf": 0.0, "Al": 0.05, "Nb": 0.0}, "lowest_empty_state_shares": {"O": 0.33, "Si": 0.01, "Hf": 0.02, "Al": 0.01, "Nb": 0.63}, "threshold_shift_V": 1.393, "largest_force_left_eV_per_angstrom": 0.086, "dopants": {"Al": {"effective_coordination_number": 4.2, "oxygen_bond_angstrom": 1.776, "share_of_its_oxygens_on_Si": 0.41, "share_of_its_oxygens_on_Hf": 0.41}, "Nb": {"effective_coordination_number": 3.78, "oxygen_bond_angstrom": 1.861, "share_of_its_oxygens_on_Si": 0.12, "share_of_its_oxygens_on_Hf": 0.25}}, "Si_O_Si_bridges": 40, "oxygens_on_one_Si": 16, "O_O_bonds": 0}, "structure_from_the_learned_potentials": {"cell_angstrom": [10.5, 10.5, 29.0], "elements": "O Si Si O Si Si O O O O O O O O Si Si O Si O O Si O Si O O O O O O O O O Si Si Si Si O Si O O O O O O O O O Si Si Si O O Si O Si Si Si O O Si O Si O O O O O O O O Si O O O O Hf O Hf Hf O O Hf O O Hf O O O O O O O O O Hf O O O O Hf Hf O Hf Hf Hf O O Hf O Hf O O Hf Hf Hf O Hf O Hf Hf O Hf O O O O O O O O O O O O Hf O O Hf O O Hf Hf O O Al O Al O O Nb Al O O O O O Al O O Al Al O Nb O O O", "tags": "0011110101001001111010101000011110000011100111111000010001011110000010012121122121112112222211121212122112222122222112121111111221211112222112121111111111111111111111", "positions_angstrom": [[3.792, 8.636, 7.78], [7.759, 6.128, 6.047], [9.688, 1.078, 9.504], [8.547, 9.897, 11.877], [10.426, 8.775, 9.003], [1.524, 10.309, 10.827], [2.529, 9.743, 5.851], [3.933, 5.309, 9.946], [0.84, 8.974, 7.654], [9.731, 7.358, 8.961], [9.82, 1.981, 8.182], [0.315, 0.647, 6.162], [0.868, 8.908, 10.358], [5.934, 2.507, 5.756], [5.158, 8.145, 8.521], [7.674, 0.71, 11.526], [8.05, 4.926, 12.611], [3.182, 1.194, 9.176], [4.296, 1.608, 12.394], [5.305, 6.587, 8.139], [5.26, 5.274, 15.989], [7.894, 6.068, 7.658], [4.823, 5.426, 11.29], [7.062, 10.428, 5.711], [5.775, 2.697, 10.272], [6.581, 5.103, 5.599], [7.075, 1.338, 7.909], [5.059, 8.904, 5.473], [7.426, 7.683, 5.638], [5.061, 8.362, 10.118], [6.35, 8.302, 12.574], [6.48, 0.328, 10.394], [7.926, 5.607, 11.176], [0.003, 4.905, 6.186], [1.467, 10.311, 6.936], [2.9, 5.617, 5.98], [6.392, 8.9, 7.778], [5.436, 4.038, 6.064], [4.445, 4.088, 12.084], [4.048, 9.12, 12.663], [8.592, 1.663, 10.535], [0.161, 3.307, 6.032], [8.515, 2.015, 5.86], [6.326, 5.604, 10.8], [1.715, 0.102, 12.417], [0.607, 1.037, 10.306], [3.154, 2.498, 10.184], [9.397, 3.854, 16.065], [6.086, 1.43, 9.231], [7.073, 1.446, 6.29], [10.377, 5.223, 7.785], [4.625, 1.343, 8.488], [3.629, 8.592, 6.144], [8.748, 4.971, 9.912], [6.535, 8.962, 6.14], [9.963, 1.967, 6.562], [4.356, 5.309, 8.404], [4.792, 3.726, 15.879], [9.2, 5.596, 5.465], [4.428, 2.707, 11.221], [3.018, 10.426, 10.195], [5.026, 8.234, 11.699], [9.392, 10.034, 9.04], [1.372, 5.433, 5.512], [4.016, 4.548, 5.393], [2.956, 5.472, 7.605], [5.168, 4.098, 7.679], [2.117, 0.875, 8.009], [0.409, 3.386, 16.319], [3.246, 7.139, 5.572], [9.157, 5.873, 8.638], [7.204, 1.35, 12.936], [4.323, 7.466, 23.607], [3.056, 8.926, 14.998], [0.826, 10.28, 23.562], [5.988, 10.35, 19.472], [4.422, 1.066, 18.994], [0.825, 3.66, 22.072], [4.326, 8.912, 22.085], [0.311, 7.804, 16.169], [6.077, 5.075, 21.591], [0.922, 8.001, 18.109], [8.819, 4.164, 17.626], [9.849, 1.721, 13.706], [4.324, 3.66, 22.074], [9.229, 5.144, 15.185], [2.498, 1.244, 17.349], [6.077, 10.325, 21.601], [0.824, 5.026, 23.547], [7.823, 10.28, 23.562], [7.827, 5.027, 23.547], [2.575, 5.074, 21.591], [7.814, 3.729, 19.936], [0.921, 9.112, 19.907], [2.717, 10.428, 19.396], [7.822, 2.222, 23.603], [9.879, 6.754, 18.649], [7.822, 7.467, 23.606], [8.291, 2.626, 15.733], [6.074, 6.322, 23.177], [8.066, 7.928, 18.438], [4.323, 2.22, 23.605], [0.825, 8.914, 22.088], [1.096, 2.524, 17.971], [7.75, 2.24, 17.842], [2.576, 2.546, 21.79], [9.575, 7.799, 21.796], [7.825, 8.913, 22.086], [9.574, 10.326, 21.606], [6.104, 4.812, 19.288], [6.074, 7.799, 21.794], [2.574, 10.326, 21.603], [9.574, 6.321, 23.177], [9.573, 1.079, 23.186], [2.574, 6.322, 23.177], [1.08, 1.174, 19.617], [9.311, 5.042, 19.443], [0.825, 2.222, 23.602], [9.7, 0.164, 19.502], [6.074, 1.075, 23.184], [6.345, 9.067, 18.0], [3.505, 0.361, 13.606], [9.625, 9.314, 18.041], [4.045, 6.31, 15.431], [9.716, 1.63, 18.043], [5.991, 3.147, 18.182], [7.727, 1.006, 19.448], [9.574, 2.547, 21.792], [4.329, 10.278, 23.559], [7.565, 6.245, 19.435], [4.326, 5.026, 23.548], [2.396, 9.351, 17.634], [0.71, 4.042, 19.651], [4.348, 4.276, 20.039], [4.482, 2.164, 17.087], [9.576, 5.074, 21.59], [6.073, 2.547, 21.791], [7.824, 3.661, 22.073], [2.575, 7.8, 21.795], [2.251, 6.626, 18.598], [2.581, 4.943, 19.416], [2.575, 1.077, 23.185], [7.897, 9.104, 20.038], [0.825, 7.466, 23.606], [8.297, 1.387, 14.337], [1.836, 0.69, 14.81], [6.802, 9.72, 16.352], [6.385, 0.924, 17.013], [5.66, 8.844, 15.276], [9.394, 8.517, 15.234], [2.665, 10.374, 16.179], [5.548, 5.685, 17.549], [10.362, 9.459, 14.02], [8.402, 7.13, 11.162], [4.381, 6.751, 12.178], [4.199, 0.73, 15.533], [0.509, 0.528, 13.685], [8.567, 7.444, 13.861], [6.416, 5.715, 14.931], [8.091, 8.314, 12.319], [7.98, 5.704, 14.149], [4.298, 9.219, 20.013], [4.44, 7.851, 14.459], [7.895, 8.092, 16.429], [2.864, 3.605, 17.994], [8.166, 10.297, 15.28]]}, "structure_after_r2SCAN": {"cell_angstrom": [10.5, 10.5, 29.0], "elements": "O Si Si O Si Si O O O O O O O O Si Si O Si O O Si O Si O O O O O O O O O Si Si Si Si O Si O O O O O O O O O Si Si Si O O Si O Si Si Si O O Si O Si O O O O O O O O Si O O O O Hf O Hf Hf O O Hf O O Hf O O O O O O O O O Hf O O O O Hf Hf O Hf Hf Hf O O Hf O Hf O O Hf Hf Hf O Hf O Hf Hf O Hf O O O O O O O O O O O O Hf O O Hf O O Hf Hf O O Al O Al O O Nb Al O O O O O Al O O Al Al O Nb O O O", "tags": "0011110101001001111010101000011110000011100111111000010001011110000010012121122121112112222211121212122112222122222112121111111221211112222112121111111111111111111111", "positions_angstrom": [[3.792, 8.636, 7.78], [7.759, 6.128, 6.047], [9.693, 1.057, 9.494], [8.475, 9.732, 11.836], [10.424, 8.763, 8.994], [1.535, 10.279, 10.804], [2.529, 9.743, 5.851], [3.919, 5.274, 9.94], [0.84, 8.974, 7.654], [9.721, 7.351, 8.978], [9.82, 1.981, 8.182], [0.315, 0.647, 6.162], [0.859, 8.887, 10.349], [5.934, 2.507, 5.756], [5.158, 8.145, 8.521], [7.662, 0.585, 11.501], [8.094, 4.72, 12.528], [3.183, 1.182, 9.172], [4.272, 1.554, 12.395], [5.305, 6.587, 8.139], [5.352, 5.025, 15.922], [7.894, 6.068, 7.658], [4.794, 5.36, 11.286], [7.062, 10.428, 5.711], [5.771, 2.659, 10.299], [6.581, 5.103, 5.599], [7.075, 1.338, 7.909], [5.059, 8.904, 5.473], [7.426, 7.683, 5.638], [5.098, 8.335, 10.121], [6.352, 8.068, 12.622], [6.463, 0.281, 10.363], [7.921, 5.475, 11.14], [0.003, 4.905, 6.186], [1.467, 10.311, 6.936], [2.9, 5.617, 5.98], [6.392, 8.9, 7.778], [5.436, 4.038, 6.064], [4.416, 4.038, 12.096], [4.145, 9.098, 12.63], [8.596, 1.572, 10.561], [0.161, 3.307, 6.032], [8.515, 2.015, 5.86], [6.305, 5.54, 10.83], [1.741, 0.018, 12.4], [0.611, 1.006, 10.302], [3.143, 2.471, 10.194], [9.481, 3.526, 15.982], [6.082, 1.416, 9.227], [7.073, 1.446, 6.29], [10.377, 5.223, 7.785], [4.625, 1.343, 8.488], [3.629, 8.592, 6.144], [8.721, 4.893, 9.845], [6.535, 8.962, 6.14], [9.963, 1.967, 6.562], [4.356, 5.309, 8.404], [4.828, 3.49, 15.839], [9.2, 5.596, 5.465], [4.412, 2.66, 11.231], [3.024, 10.398, 10.172], [5.061, 8.151, 11.688], [9.39, 10.021, 9.016], [1.372, 5.433, 5.512], [4.016, 4.548, 5.393], [2.956, 5.472, 7.605], [5.168, 4.098, 7.679], [2.117, 0.875, 8.009], [0.484, 3.023, 16.247], [3.246, 7.139, 5.572], [9.157, 5.873, 8.638], [7.196, 1.179, 12.936], [4.431, 7.165, 23.515], [3.097, 8.703, 14.922], [0.933, 9.979, 23.47], [6.08, 10.083, 19.356], [4.496, 0.817, 18.975], [0.933, 3.359, 21.98], [4.433, 8.611, 21.993], [0.414, 7.541, 16.067], [6.185, 4.774, 21.498], [1.032, 7.701, 18.006], [8.947, 3.872, 17.555], [9.863, 1.499, 13.697], [4.432, 3.358, 21.982], [9.348, 4.803, 15.075], [2.565, 0.925, 17.352], [6.184, 10.024, 21.508], [0.932, 4.725, 23.455], [7.93, 9.979, 23.469], [7.935, 4.726, 23.455], [2.683, 4.773, 21.499], [7.918, 3.428, 19.827], [1.018, 8.791, 19.814], [2.809, 10.138, 19.32], [7.93, 1.921, 23.511], [9.995, 6.453, 18.554], [7.93, 7.166, 23.514], [8.322, 2.332, 15.724], [6.181, 6.021, 23.085], [8.181, 7.618, 18.358], [4.43, 1.919, 23.513], [0.933, 8.613, 21.995], [1.152, 2.209, 17.924], [7.84, 1.964, 17.844], [2.683, 2.244, 21.698], [9.683, 7.498, 21.703], [7.932, 8.612, 21.994], [9.681, 10.025, 21.513], [6.196, 4.544, 19.204], [6.181, 7.498, 21.702], [2.682, 10.025, 21.511], [9.682, 6.02, 23.085], [9.681, 0.778, 23.094], [2.682, 6.021, 23.085], [1.151, 0.869, 19.576], [9.42, 4.755, 19.354], [0.932, 1.921, 23.51], [9.783, -0.16, 19.422], [6.182, 0.774, 23.092], [6.439, 8.721, 17.962], [3.523, 0.263, 13.574], [9.732, 9.019, 17.93], [4.186, 6.086, 15.318], [9.792, 1.301, 17.977], [6.072, 2.889, 18.103], [7.83, 0.72, 19.44], [9.681, 2.246, 21.699], [4.436, 9.977, 23.467], [7.689, 5.943, 19.366], [4.433, 4.725, 23.455], [2.517, 9.039, 17.559], [0.815, 3.739, 19.561], [4.447, 3.981, 19.95], [4.515, 1.945, 17.064], [9.683, 4.773, 21.498], [6.18, 2.246, 21.699], [7.931, 3.36, 21.98], [2.683, 7.499, 21.703], [2.343, 6.317, 18.516], [2.679, 4.639, 19.327], [2.682, 0.776, 23.093], [8.044, 8.801, 19.947], [0.932, 7.165, 23.514], [8.315, 1.135, 14.31], [1.848, 0.445, 14.835], [6.888, 9.421, 16.331], [6.468, 0.585, 17.095], [5.71, 8.599, 15.273], [9.476, 8.283, 15.182], [2.752, 10.104, 16.129], [5.612, 5.43, 17.495], [10.386, 9.233, 13.923], [8.414, 6.99, 11.169], [4.332, 6.698, 12.156], [4.259, 0.532, 15.5], [0.538, 0.322, 13.688], [8.62, 7.2, 13.834], [6.571, 5.383, 14.932], [8.096, 8.147, 12.343], [8.087, 5.434, 14.091], [4.402, 8.939, 19.922], [4.495, 7.666, 14.384], [7.984, 7.8, 16.359], [2.946, 3.296, 17.91], [8.207, 10.036, 15.235]]}, "run_times": ["melt and quench of 2 cells with the learned potential PET-MAD, 64 runs (166 atoms): 2,433 to 7,485 s each on 4 vCPUs (AMD EPYC, Intel Xeon).", "r²SCAN relaxation, 128 runs (166 atoms): 93 to 1,123 s each on 16 vCPUs (AMD EPYC, Intel Xeon).", "HSE06 single point, 4 runs (166 atoms): 483 to 681 s each on 16 vCPUs (AMD EPYC)."]}